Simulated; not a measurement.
{"formula": "CrMnAs2", "space_group": "P-3m1", "property": "relaxed structure and formation energy", "method": {"name": "r²SCAN", "program": "dft", "known_error": "On magnetic metals in our tests, it missed measured formation enthalpies by 0.08 eV per atom and volumes by 2% on average. Its competing phases and elements may have used any of our builds. Put on one zero, their energies agreed within 0.13 meV per atom in nine of ten, but about one magnetic run in fifty ended in another state."}, "notes": ["A learned potential took the relaxation's first steps, and DFT finished it. No distortion of lower symmetry was looked for, except any that an order of spins or orbitals brings, so the crystal may be unstable against one.", "The hull is built from a list of measured and predicted phases of these elements, in the same method. Most of those were relaxed by a learned potential and then loosely by DFT, which in a few left the potential's cell as it was.", "In our tests the cohesive energies of 22 transition metals missed by 0.4 eV per atom on average, and a compound carries its elements' errors in proportion.", "The states at the Fermi level are averaged over about 0.1 eV.", "r²SCAN puts the magnetic metals Cr, Fe and Co too low in energy beside many of their compounds, so one that has been made can seem unstable, most of all where that element is among its competing phases. In our tests, the formation energies of CoSb, Co₂P, Zr₂Co, HfCo₂, FeGe, FeSi and Cr₃Si lay about 0.1 to 0.2 eV per atom above measured ones, but those of Pt's alloys with Cr or Fe (CrPt₃, FePt, FePt₃ and Fe₃Pt) lay about as far below.", "r²SCAN can give a metal moments that are too large, or that the real one lacks, and can choose the wrong order."], "values": {"formation_energy_eV_per_atom": -0.429, "energy_above_hull_meV_per_atom": 8, "cohesive_energy_eV_per_atom": 3.54, "band_gap_eV": 0.0, "states_at_fermi_level_per_eV_per_atom": 0.35, "unenhanced_sommerfeld_coefficient_mJ_per_K2_per_mol_of_atoms": 0.83, "density_g_per_cm3": 6.13, "volume_Å3_per_atom": 17.4, "magnetic_order": "ferromagnetic", "kind_of_order_is_decided_in_this_method": true, "net_moment_μB_per_formula_unit": 6.92, "dimensions_of_bonding": 3, "is_polar": false, "nearest_neighbours_Å": {"Cr–As": 2.58, "Mn–As": 2.6}, "neighbours": {"Cr": "6 As at 2.58 Å and 2 Mn at 2.95 Å [CrAs₆ octahedron]", "Mn": "6 As at 2.60 Å and 2 Cr at 2.95 Å [MnAs₆ octahedron]", "As": "3 Cr at 2.58 Å and 3 Mn at 2.60 Å"}, "shortest_distances_of_other_pairs_Å": {"Cr–Cr": 3.69, "Mn–Mn": 3.69}, "lowest_mixture_of_other_formulas": [{"formula": "Cr3MnAs4", "space_group": "P2/m", "share_of_atoms": 0.667, "formation_energy_eV_per_atom": -0.418, "structure_is_from": "OQMD"}, {"formula": "MnAs", "space_group": "P6_3/mmc", "share_of_atoms": 0.333, "formation_energy_eV_per_atom": -0.446, "structure_is_from": "the Materials Project"}], "energy_above_that_mixture_meV_per_atom": -2}, "structure": {"cell": {"a": 3.689, "c": 5.905}, "sites": [["Cr", "1a", 0, 0, 0], ["Mn", "1b", 0, 0, 0.5], ["As", "2d", "1/3", "2/3", 0.2465]], "relaxed_in": "r²SCAN", "before_relaxation": {"source": "a calculated one from the Open Quantum Materials Database", "space_group": "P2_1/m", "cell": {"a": 5.548, "b": 3.497, "c": 6.151, "beta": 90.15}, "sites": [["Cr", "2e", 0.0025, 0.25, 0.2047], ["Mn", "2e", 0.5036, 0.25, 0.3003], ["As", "2e", 0.2058, 0.25, 0.5816], ["As", "2e", 0.7011, 0.25, 0.9193]]}}, "notes_on_the_results": {"notes": ["The crystal's relaxation began in space group P2_1/m with 8 atoms in the primitive cell, and ended within 0.03 Å of the higher symmetry of space group P-3m1.", "Through its 6 As, Cr shares faces with 2 Mn, edges with 6 Cr, and corners with 12 Mn. Through its 6 As, Mn shares faces with 2 Cr, edges with 6 Mn, and corners with 12 Cr.", "The formation energy is relative to antiferromagnetic bcc Cr, antiferromagnetic δ-Mn (lower in r²SCAN than its usual form) and black As (not its usual form).", "The crystal lies 8 meV per atom above another structure of this formula, one from OQMD in space group Pnnm. That structure has a formation energy of −0.437 eV per atom and 17.1 Å³ per atom, and is listed with 8 atoms in its primitive cell. On its own mesh of k-points, that structure's gap is zero in r²SCAN (a full calculation may find another magnetic order, and a gap that differs by about 1 eV)."]}, "run_times": {"relaxation_and_ground_state": ["The learned potential PET-OMat, first guess at the structure, which DFT may not use (8 atoms): 10 s on 4 vCPUs (AMD EPYC).", "r²SCAN single point, 9 runs (8 atoms, spin-polarised): from 11 s (72 k-points) to 27 s (216 k-points, light settings) on 4 vCPUs (AMD EPYC), summing to 2.8 min.", "r²SCAN single point, 19 runs (spin-polarised): from 7 s (16 atoms, 108 k-points, light settings) to 27 s (16 atoms, 336 k-points) on 16 vCPUs (AMD EPYC), summing to 4.5 min.", "r²SCAN relaxation, 13 runs (spin-polarised): from 16 s (8 atoms, 320 k-points, 6 steps) to 2.8 min (32 atoms, 80 k-points, 7 steps) on 16 vCPUs, summing to 12 min.", "r²SCAN single point with band energies (4 atoms, 3,024 k-points, bands at 828 k-points, spin-polarised): 29 s on 16 vCPUs (AMD EPYC).", "Together these used 4.7 vCPU-hours."]}}